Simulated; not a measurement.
{"material": "NiP on InGaP₂(001)", "family": "metallic compounds on III–V and II–VI semiconductors", "design": {"semiconductor": "InGaP2", "face": "(001)", "contact": "NiP"}, "name": "NiP on InGaP₂(001)", "semiconductor": "InGaP2", "semiconductor_face": "(001)", "contact": "NiP", "contact_structure": "relaxed from COD 1537574", "contact_space_group": "Pbca", "spin": "none, so any magnetic order is left out", "terminating_element": null, "segregated_element": null, "method": "Periodic cells of alternating semiconductor and contact, each with two interfaces and its own orientation of the contact, which takes the strain. The learned potential PET-MAD chose each cell's endings and arrangement. Our DFT code then relaxed all but the semiconductor's middle in r²SCAN (PAW, 480 eV). A barrier joins r²SCAN's Fermi level to the bulk's HSE06 band edges through the electrostatic potential in that middle, with spin–orbit coupling in the valence edge. It and the interface energy are means of the cell's two interfaces. The interface energy is against the bulk semiconductor and the strained contact, whose strain energy is the learned potential's, at the chemical potentials given, which are in the middle of any range that is left free, and against the pure element for any added atoms. That with no reservoir has each cell at the potentials that favour it least, of those that the two crystals allow with the difference between the two mixed elements held as given. A relaxation has settled once its forces are under 0.12 eV/Å and the next step promises under 0.03 eV, or once they are under 0.35 eV/Å and two steps have gained under 0.03 eV.", "check_against_measurements": {"summary": "This method failed its comparison with measurements on such contacts. Against 47 published barriers of cleanly laid contacts on III–V crystals, nearly all pure metals and two on an antimony-covered face, it was 0.30 eV off (root mean square), and 0.19 eV too low on average. The difference between two contacts on one crystal was 0.22 eV off, which is worse than the 0.17 eV of predicting none, though the difference between two semiconductors under one metal did beat that. These compounds, the ordered alloys and interface energies are unchecked. So these values are this method's, and aren't known to be a real contact's.", "properties": {}}, "notes": ["every interface is clean and at 0 K; the search lets the outer 3 to 4 Å of each crystal mix, which for a reactive metal can take up most or all of the contact, as that may be only 11 Å thick", "the search is short and can miss the lowest arrangement, and the barriers have no image lowering or band bending", "the k-mesh is shifted to leave out the zone's centre, so states at a band's very edge aren't sampled; a negative barrier means that the Fermi level lies in the band, and its size is rough", "VASP supplied the band edges' small steps from the k-mesh to the true extrema, and the spin–orbit shift", "the two mixed elements' chemical potentials differ as the energies of formation of InP and GaP do, or as nearly as the contact allows", "InGaP₂ is an ordered crystal, which stands for the alloy with equal parts"], "caution": "Some of these results are doubtful; see the notes after them.", "electron_barrier_eV": 0.98, "hole_barrier_eV": 0.75, "hse06_band_gap_eV": 1.73, "interface_energy_J_per_m2": 1.16, "interface_energy_with_no_reservoir_J_per_m2": 1.3, "values_are": "means over the cells", "cells_without_a_result": 0, "barrier_standard_error_eV": 0.08, "barrier_standard_error_is": "from the 0.14 eV by which such a contact's cells usually scatter", "chemical_potentials_against_the_elements_eV": {"In": -0.35, "Ga": -0.64, "P": -0.35, "Ni": -0.59}, "cells": [{"contact_face": "(001)", "contact_strains_percent": [1.0, -4.8], "area_angstrom2": 96.1, "formula": "Ga24In30Ni48P96", "electron_barrier_eV": 1.0, "hole_barrier_eV": 0.73, "interface_energy_J_per_m2": 1.15, "rough_electron_barriers_at_the_semiconductors_upper_and_lower_faces_from_the_field_in_its_middle_eV": [0.82, 1.18], "k_mesh": [4, 2, 1], "largest_force_eV_per_angstrom": 0.088, "relaxation_settled": true, "thickest_mixed_layer_angstrom": 0.0, "contact_atoms": 96, "contact_atoms_over_3.6_angstrom_from_the_semiconductors": 66, "structure_from_the_learned_potential": {"lattice_angstrom": [[8.004, 0.0, 0.0], [0.0, 12.006, 0.0], [-0.238, -3.064, 37.57]], "species": ["P", "P", "P", "P", "P", "P", "P", "P", "P", "P", "P", "P", "Ni", "Ni", "Ni", "Ni", "Ni", "Ni", "Ni", "Ni", "Ni", "Ni", "Ni", "Ni", "P", "P", "P", "P", "P", "P", "In", "In", "In", "In", "In", "In", "P", "P", "P", "P", "P", "P", "Ga", "Ga", "Ga", "Ga", "Ga", "Ga", "P", "P", "P", "P", "P", "P", "In", "In", "In", "In", "In", "In", "P", "P", "P", "P", "P", "P", "Ga", "Ga", "Ga", "Ga", "Ga", "Ga", "P", "P", "P", "P", "P", "P", "In", "In", "In", "In", "In", "In", "P", "P", "P", "P", "P", "P", "Ga", "Ga", "Ga", "Ga", "Ga", "Ga", "P", "P", "P", "P", "P", "P", "In", "In", "In", "In", "In", "In", "P", "P", "P", "P", "P", "P", "Ga", "Ga", "Ga", "Ga", "Ga", "Ga", "P", "P", "P", "P", "P", "P", "In", "In", "In", "In", "In", "In", "P", "P", "P", "P", "P", "P", "Ni", "Ni", "Ni", "Ni", "Ni", "Ni", "Ni", "Ni", "Ni", "Ni", "Ni", "Ni", "P", "P", "P", "P", "P", "P", "P", "P", "P", "Ni", "Ni", "Ni", "Ni", "Ni", "Ni", "Ni", "Ni", "Ni", "Ni", "Ni", "Ni", "P", "P", "P", "P", "P", "P", "P", "P", "P", "P", "P", "P", "P", "P", "P", "Ni", "Ni", "Ni", "Ni", "Ni", "Ni", "Ni", "Ni", "Ni", "Ni", "Ni", "Ni"], "cartesian_positions_angstrom": [[8.158, -0.164, -14.57], [2.706, 8.197, -14.863], [8.224, 5.901, -14.795], [5.324, 4.202, -14.894], [5.339, 9.987, -14.818], [3.061, 1.937, -14.753], [2.618, 5.354, -13.61], [5.619, 6.709, -13.716], [7.735, 9.272, -13.604], [0.537, 2.774, -13.744], [2.633, 11.063, -13.509], [5.56, 1.141, -13.634], [1.826, 8.875, -12.943], [4.646, 4.861, -12.886], [0.56, 4.816, -12.872], [3.643, 7.27, -12.969], [7.666, 7.114, -12.942], [6.448, 3.223, -13.159], [3.476, 1.028, -12.753], [5.702, 8.761, -12.963], [4.794, 11.043, -12.916], [2.581, 3.276, -12.945], [0.586, 10.92, -12.416], [7.646, 1.07, -12.709], [1.662, 6.764, -11.977], [6.626, 5.267, -11.944], [3.804, 9.277, -11.919], [4.582, 2.83, -11.923], [6.477, 11.494, -11.49], [1.659, 0.697, -11.58], [5.926, 1.622, -9.944], [1.993, 10.348, -10.049], [1.988, 5.445, -9.805], [6.091, 6.599, -9.798], [6.083, 9.515, -9.808], [1.924, 2.551, -9.775], [4.032, 6.006, -8.389], [3.956, 1.954, -8.325], [3.994, 10.069, -8.39], [0.099, 9.98, -8.32], [7.893, 2.029, -8.336], [8.039, 6.014, -8.27], [-0.01, 0.001, -7.054], [-0.071, 4.013, -6.997], [0.095, 8.009, -6.982], [3.977, 11.994, -6.995], [4.048, 3.994, -7.057], [3.975, 8.035, -7.085], [6.002, -0.006, -5.716], [5.977, 4.004, -5.68], [6.014, 8.014, -5.752], [1.972, 12.006, -5.705], [2.001, 3.996, -5.745], [2.059, 8.005, -5.68], [6.003, 10.005, -4.164], [6.003, 2.001, -4.164], [6.003, 6.003, -4.164], [2.001, 10.005, -4.164], [2.001, 2.001, -4.164], [2.001, 6.003, -4.164], [8.004, 10.005, -2.616], [0.0, 2.001, -2.616], [0.0, 6.003, -2.616], [4.002, 10.005, -2.616], [4.002, 2.001, -2.616], [4.002, 6.003, -2.616], [0.0, 0.0, -1.308], [0.0, 4.002, -1.308], [0.0, 8.004, -1.308], [4.002, 12.006, -1.308], [4.002, 4.002, -1.308], [4.002, 8.004, -1.308], [6.003, 0.0, 0.0], [6.003, 4.002, 0.0], [6.003, 8.004, 0.0], [2.001, 12.006, 0.0], [2.001, 4.002, 0.0], [2.001, 8.004, 0.0], [6.003, 10.005, 1.549], [6.003, 2.001, 1.549], [6.003, 6.003, 1.549], [2.001, 10.005, 1.549], [2.001, 2.001, 1.549], [2.001, 6.003, 1.549], [8.004, 10.005, 3.098], [0.0, 2.001, 3.098], [0.0, 6.003, 3.098], [4.002, 10.005, 3.098], [4.002, 2.001, 3.098], [4.002, 6.003, 3.098], [0.0, 0.0, 4.406], [0.0, 4.002, 4.406], [0.0, 8.004, 4.406], [4.002, 12.006, 4.406], [4.002, 4.002, 4.406], [4.002, 8.004, 4.406], [6.009, -0.001, 5.704], [6.004, 3.997, 5.728], [6.006, 8.002, 5.71], [1.997, 11.986, 5.705], [1.998, 3.994, 5.714], [2.002, 8.004, 5.72], [1.974, 1.981, 7.241], [6.031, 10.009, 7.247], [6.009, 1.984, 7.267], [2.004, 10.004, 7.275], [5.984, 6.012, 7.266], [1.995, 5.997, 7.257], [3.977, 1.956, 8.78], [4.036, 10.015, 8.796], [-0.008, 6.012, 8.808], [3.983, 6.004, 8.828], [0.003, 10.015, 8.844], [8.008, 1.956, 8.838], [3.996, 3.943, 10.064], [3.981, 8.042, 10.109], [4.012, 11.996, 10.114], [7.951, 4.0, 10.08], [0.031, 8.002, 10.135], [8.043, 11.984, 10.198], [1.964, 4.061, 11.35], [6.002, 7.894, 11.41], [1.997, 8.1, 11.466], [5.985, 3.901, 11.387], [2.075, 11.906, 11.511], [5.988, 0.038, 11.498], [2.6, 6.037, 12.814], [5.416, 5.881, 12.877], [2.22, 2.073, 12.824], [5.736, 9.912, 12.852], [1.87, 9.959, 13.284], [6.186, 2.015, 13.143], [4.08, 2.498, 14.74], [3.927, 9.112, 14.942], [6.946, 10.404, 15.026], [1.178, 1.1, 14.976], [1.529, 6.482, 15.048], [6.488, 5.117, 15.058], [7.17, 0.501, 15.934], [1.015, 10.955, 15.669], [1.827, 8.629, 15.812], [6.222, 2.844, 15.637], [4.5, 4.516, 16.029], [3.544, 6.97, 16.021], [0.472, 4.615, 15.931], [3.212, 0.686, 15.918], [7.611, 6.872, 16.098], [5.798, 8.567, 15.994], [2.342, 3.006, 16.012], [5.037, 10.942, 16.01], [7.872, 8.946, 16.777], [0.211, 2.483, 16.536], [5.23, 1.03, 16.771], [2.949, 10.543, 16.628], [2.532, 5.072, 16.777], [5.511, 6.448, 16.758], [2.622, 1.71, 17.843], [5.395, 9.723, 17.912], [0.13, 5.512, 17.947], [7.252, 3.777, 19.098], [2.099, -0.065, 19.24], [4.376, 7.602, 19.067], [3.38, 3.729, 18.557], [6.169, 11.864, 18.497], [0.402, 7.559, 18.69], [4.543, 1.592, 18.952], [7.406, 9.792, 18.89], [2.142, 5.892, 18.967], [0.548, 1.736, 18.638], [3.348, 9.806, 18.775], [6.168, 5.97, 18.839], [2.517, 7.905, 17.89], [5.47, 3.41, 17.768], [0.285, 11.585, 17.816], [6.648, 1.722, 19.835], [1.406, 9.812, 19.904], [4.198, 5.491, 19.775], [4.237, -0.44, 19.813], [6.484, 7.971, 19.855], [1.394, 3.763, 19.731], [6.547, 4.981, 20.857], [1.128, 1.187, 20.796], [3.9, 8.884, 20.862], [3.952, 2.807, 20.76], [6.881, 10.726, 20.891], [1.168, 6.944, 20.818], [1.988, 3.048, 21.813], [4.921, 11.072, 21.899], [7.169, 6.923, 21.782], [6.045, 2.949, 21.675], [0.964, 11.17, 21.673], [3.272, 6.754, 21.357], [7.173, 0.782, 21.95], [1.913, 8.85, 21.961], [4.51, 4.779, 21.97], [3.208, 0.739, 21.476], [5.926, 8.925, 21.954], [0.374, 4.959, 22.275]]}, "structure_relaxed_in_r2scan": {"lattice_angstrom": [[8.004, 0.0, 0.0], [0.0, 12.006, 0.0], [-0.253, -3.168, 37.61]], "species": ["P", "P", "P", "P", "P", "P", "P", "P", "P", "P", "P", "P", "Ni", "Ni", "Ni", "Ni", "Ni", "Ni", "Ni", "Ni", "Ni", "Ni", "Ni", "Ni", "P", "P", "P", "P", "P", "P", "In", "In", "In", "In", "In", "In", "P", "P", "P", "P", "P", "P", "Ga", "Ga", "Ga", "Ga", "Ga", "Ga", "P", "P", "P", "P", "P", "P", "In", "In", "In", "In", "In", "In", "P", "P", "P", "P", "P", "P", "Ga", "Ga", "Ga", "Ga", "Ga", "Ga", "P", "P", "P", "P", "P", "P", "In", "In", "In", "In", "In", "In", "P", "P", "P", "P", "P", "P", "Ga", "Ga", "Ga", "Ga", "Ga", "Ga", "P", "P", "P", "P", "P", "P", "In", "In", "In", "In", "In", "In", "P", "P", "P", "P", "P", "P", "Ga", "Ga", "Ga", "Ga", "Ga", "Ga", "P", "P", "P", "P", "P", "P", "In", "In", "In", "In", "In", "In", "P", "P", "P", "P", "P", "P", "Ni", "Ni", "Ni", "Ni", "Ni", "Ni", "Ni", "Ni", "Ni", "Ni", "Ni", "Ni", "P", "P", "P", "P", "P", "P", "P", "P", "P", "Ni", "Ni", "Ni", "Ni", "Ni", "Ni", "Ni", "Ni", "Ni", "Ni", "Ni", "Ni", "P", "P", "P", "P", "P", "P", "P", "P", "P", "P", "P", "P", "P", "P", "P", "Ni", "Ni", "Ni", "Ni", "Ni", "Ni", "Ni", "Ni", "Ni", "Ni", "Ni", "Ni"], "cartesian_positions_angstrom": [[8.21, -0.2, -14.616], [2.576, 8.374, -14.934], [8.356, 5.982, -14.824], [5.437, 4.24, -14.952], [5.269, 10.17, -14.953], [3.118, 1.92, -14.774], [2.71, 5.383, -13.598], [5.743, 6.709, -13.766], [7.864, 9.374, -13.43], [0.639, 2.82, -13.743], [2.665, 11.141, -13.442], [5.66, 1.21, -13.674], [1.938, 8.965, -12.838], [4.745, 4.883, -12.943], [0.646, 4.879, -12.914], [3.707, 7.33, -13.179], [7.786, 7.21, -12.917], [6.585, 3.306, -13.141], [3.556, 1.083, -12.776], [5.768, 8.8, -13.33], [4.861, 11.078, -12.985], [2.689, 3.323, -12.985], [0.629, 10.971, -12.168], [7.719, 1.075, -12.813], [1.794, 6.829, -11.987], [6.711, 5.339, -11.956], [4.085, 9.233, -11.951], [4.7, 2.865, -11.965], [6.508, 11.542, -11.478], [1.685, 0.828, -11.663], [5.961, 1.622, -9.951], [1.942, 10.23, -10.063], [2.015, 5.424, -9.809], [6.12, 6.635, -9.791], [5.998, 9.498, -9.805], [1.976, 2.581, -9.786], [4.059, 5.994, -8.396], [3.996, 1.955, -8.336], [3.921, 10.055, -8.394], [0.037, 9.98, -8.323], [7.93, 2.023, -8.359], [8.063, 6.013, -8.279], [-0.019, 0.003, -7.053], [-0.048, 4.005, -7.008], [0.067, 8.012, -6.98], [3.952, 11.996, -7.009], [4.062, 3.993, -7.053], [3.952, 8.012, -7.082], [5.983, -0.005, -5.727], [5.998, 4.004, -5.684], [5.992, 8.012, -5.75], [1.961, 12.009, -5.705], [2.015, 3.995, -5.746], [2.034, 8.003, -5.679], [6.003, 10.005, -4.164], [6.003, 2.001, -4.164], [6.003, 6.003, -4.164], [2.001, 10.005, -4.164], [2.001, 2.001, -4.164], [2.001, 6.003, -4.164], [8.004, 10.005, -2.616], [0.0, 2.001, -2.616], [0.0, 6.003, -2.616], [4.002, 10.005, -2.616], [4.002, 2.001, -2.616], [4.002, 6.003, -2.616], [0.0, 0.0, -1.308], [0.0, 4.002, -1.308], [0.0, 8.004, -1.308], [4.002, 12.006, -1.308], [4.002, 4.002, -1.308], [4.002, 8.004, -1.308], [6.003, 0.0, 0.0], [6.003, 4.002, 0.0], [6.003, 8.004, 0.0], [2.001, 12.006, 0.0], [2.001, 4.002, 0.0], [2.001, 8.004, 0.0], [6.003, 10.005, 1.549], [6.003, 2.001, 1.549], [6.003, 6.003, 1.549], [2.001, 10.005, 1.549], [2.001, 2.001, 1.549], [2.001, 6.003, 1.549], [8.004, 10.005, 3.098], [0.0, 2.001, 3.098], [0.0, 6.003, 3.098], [4.002, 10.005, 3.098], [4.002, 2.001, 3.098], [4.002, 6.003, 3.098], [0.0, 0.0, 4.406], [0.0, 4.002, 4.406], [0.0, 8.004, 4.406], [4.002, 12.006, 4.406], [4.002, 4.002, 4.406], [4.002, 8.004, 4.406], [6.007, 0.006, 5.709], [6.002, 4.006, 5.733], [6.005, 8.01, 5.716], [1.997, 11.995, 5.71], [1.997, 4.0, 5.72], [2.001, 8.005, 5.73], [1.972, 1.986, 7.251], [6.035, 10.016, 7.256], [6.007, 1.992, 7.275], [2.005, 10.012, 7.282], [5.982, 6.022, 7.278], [1.998, 5.998, 7.278], [3.975, 1.976, 8.789], [4.038, 10.029, 8.8], [-0.013, 6.022, 8.822], [3.989, 6.02, 8.849], [0.005, 10.017, 8.85], [8.004, 1.982, 8.846], [3.991, 3.956, 10.095], [3.978, 8.068, 10.135], [4.024, 12.011, 10.123], [7.934, 4.014, 10.109], [0.029, 8.011, 10.156], [8.033, 12.001, 10.191], [1.951, 4.113, 11.37], [6.006, 7.923, 11.426], [1.988, 8.145, 11.497], [5.979, 3.873, 11.436], [2.072, 11.946, 11.501], [5.995, 0.04, 11.513], [2.581, 6.085, 12.87], [5.37, 5.894, 12.846], [2.241, 2.108, 12.788], [5.788, 9.926, 12.895], [1.849, 10.041, 13.304], [6.191, 1.967, 13.227], [4.038, 2.531, 14.739], [4.024, 9.184, 14.911], [7.047, 10.412, 15.04], [1.186, 1.193, 14.962], [1.387, 6.629, 15.068], [6.406, 5.115, 15.063], [7.166, 0.531, 15.906], [1.086, 11.118, 15.638], [1.931, 8.827, 15.793], [6.184, 2.888, 15.737], [4.418, 4.511, 16.003], [3.366, 6.935, 16.136], [0.419, 4.59, 15.923], [3.224, 0.704, 15.917], [7.468, 6.751, 16.235], [5.873, 8.62, 16.009], [2.319, 2.99, 16.093], [5.081, 10.969, 16.026], [7.983, 8.795, 16.845], [0.176, 2.485, 16.573], [5.244, 1.038, 16.796], [2.97, 10.631, 16.67], [2.448, 5.056, 16.753], [5.375, 6.498, 16.747], [2.727, 1.66, 17.877], [5.402, 9.71, 17.912], [0.159, 5.434, 17.973], [7.286, 3.762, 19.236], [2.101, -0.106, 19.274], [4.313, 7.541, 19.051], [3.348, 3.763, 18.493], [6.156, 11.829, 18.492], [0.335, 7.477, 18.739], [4.654, 1.708, 18.965], [7.429, 9.763, 18.878], [2.18, 5.935, 18.906], [0.636, 1.759, 18.664], [3.352, 9.797, 18.796], [6.118, 5.902, 18.755], [2.424, 7.97, 17.896], [5.475, 3.657, 17.841], [0.3, 11.589, 17.817], [6.732, 1.656, 19.839], [1.39, 9.816, 19.928], [4.161, 5.444, 19.777], [4.256, -0.416, 19.808], [6.443, 7.924, 19.802], [1.452, 3.714, 19.761], [6.384, 5.049, 20.844], [1.21, 1.182, 20.833], [3.936, 8.86, 20.873], [4.125, 2.579, 20.935], [6.959, 10.712, 20.892], [1.103, 6.878, 20.827], [2.189, 3.002, 21.909], [4.955, 11.0, 21.879], [7.175, 6.738, 22.044], [6.204, 2.977, 21.675], [1.033, 11.147, 21.712], [3.249, 6.754, 21.336], [7.25, 0.772, 21.918], [1.923, 8.789, 21.998], [4.378, 4.636, 21.926], [3.194, 0.633, 21.602], [6.029, 8.873, 21.846], [0.469, 4.673, 21.526]]}}, {"contact_face": "(110)", "contact_strains_percent": [0.1, -4.8], "area_angstrom2": 96.1, "formula": "Ga24In30Ni46P96", "electron_barrier_eV": 1.05, "hole_barrier_eV": 0.68, "interface_energy_J_per_m2": 1.1, "k_mesh": [4, 2, 1], "largest_force_eV_per_angstrom": 0.072, "relaxation_settled": true, "thickest_mixed_layer_angstrom": 0.0, "contact_atoms": 93, "contact_atoms_over_3.6_angstrom_from_the_semiconductors": 65, "structure_from_the_learned_potential": {"lattice_angstrom": [[8.004, 0.0, 0.0], [0.0, 12.006, 0.0], [1.7, -1.643, 37.737]], "species": ["P", "P", "P", "P", "Ni", "Ni", "Ni", "Ni", "P", "P", "Ni", "Ni", "Ni", "P", "P", "Ni", "P", "P", "P", "P", "Ni", "P", "Ni", "Ni", "Ni", "P", "P", "In", "In", "In", "In", "In", "In", "P", "P", "P", "P", "P", "P", "Ga", "Ga", "Ga", "Ga", "Ga", "Ga", "P", "P", "P", "P", "P", "P", "In", "In", "In", "In", "In", "In", "P", "P", "P", "P", "P", "P", "Ga", "Ga", "Ga", "Ga", "Ga", "Ga", "P", "P", "P", "P", "P", "P", "In", "In", "In", "In", "In", "In", "P", "P", "P", "P", "P", "P", "Ga", "Ga", "Ga", "Ga", "Ga", "Ga", "P", "P", "P", "P", "P", "P", "In", "In", "In", "In", "In", "In", "P", "P", "P", "P", "P", "P", "Ga", "Ga", "Ga", "Ga", "Ga", "Ga", "P", "P", "P", "P", "P", "P", "In", "In", "In", "In", "In", "In", "P", "P", "P", "P", "Ni", "Ni", "Ni", "Ni", "Ni", "P", "P", "P", "Ni", "P", "Ni", "P", "Ni", "Ni", "Ni", "P", "P", "P", "P", "Ni", "Ni", "Ni", "Ni", "P", "P", "P", "P", "Ni", "Ni", "Ni", "Ni", "P", "P", "P", "P", "Ni", "Ni", "Ni", "Ni", "P", "P", "P", "P", "Ni", "Ni", "Ni", "Ni", "P", "P", "P", "P", "Ni", "Ni", "Ni", "Ni", "P", "P", "P", "P", "Ni", "Ni", "Ni", "Ni"], "cartesian_positions_angstrom": [[4.224, 8.51, -14.713], [4.338, 2.636, -14.498], [2.925, 11.538, -14.256], [2.714, 5.603, -14.251], [1.036, 10.346, -14.279], [0.854, 4.522, -14.026], [4.915, 10.531, -14.276], [4.711, 4.847, -13.837], [7.076, 9.262, -13.669], [7.06, 3.189, -13.653], [7.683, 1.099, -13.223], [3.623, 7.225, -13.032], [7.588, 7.169, -13.052], [1.418, 2.405, -13.056], [1.485, 8.374, -13.001], [3.567, 1.257, -12.933], [5.607, 6.384, -12.361], [4.154, 9.37, -12.413], [4.087, 3.398, -12.211], [0.137, 11.194, -12.301], [6.078, 10.446, -12.131], [0.12, 5.228, -12.029], [2.15, 10.34, -12.107], [6.13, 4.17, -11.875], [2.024, 4.137, -11.839], [5.093, 0.28, -11.439], [2.964, 0.095, -11.067], [2.018, 6.192, -10.078], [5.987, 2.312, -10.02], [2.074, 2.333, -9.907], [2.03, 9.172, -9.839], [5.902, 5.699, -9.78], [6.011, 10.036, -9.698], [8.0, 2.011, -8.443], [0.005, 6.017, -8.388], [3.907, 5.995, -8.293], [0.089, 9.959, -8.308], [4.06, 2.116, -8.309], [3.944, 9.979, -8.292], [0.03, 0.024, -7.072], [0.001, 4.008, -7.075], [-0.032, 7.967, -7.003], [3.998, 12.065, -7.068], [3.999, 4.028, -6.954], [4.021, 7.996, -6.986], [6.017, 0.003, -5.749], [6.03, 4.009, -5.706], [6.002, 7.993, -5.687], [2.012, 12.017, -5.73], [1.972, 4.002, -5.705], [1.992, 7.995, -5.709], [6.003, 10.005, -4.164], [6.003, 2.001, -4.164], [6.003, 6.003, -4.164], [2.001, 10.005, -4.164], [2.001, 2.001, -4.164], [2.001, 6.003, -4.164], [8.004, 10.005, -2.616], [0.0, 2.001, -2.616], [0.0, 6.003, -2.616], [4.002, 10.005, -2.616], [4.002, 2.001, -2.616], [4.002, 6.003, -2.616], [0.0, 0.0, -1.308], [0.0, 4.002, -1.308], [0.0, 8.004, -1.308], [4.002, 12.006, -1.308], [4.002, 4.002, -1.308], [4.002, 8.004, -1.308], [6.003, 0.0, 0.0], [6.003, 4.002, 0.0], [6.003, 8.004, 0.0], [2.001, 12.006, 0.0], [2.001, 4.002, 0.0], [2.001, 8.004, 0.0], [6.003, 10.005, 1.549], [6.003, 2.001, 1.549], [6.003, 6.003, 1.549], [2.001, 10.005, 1.549], [2.001, 2.001, 1.549], [2.001, 6.003, 1.549], [8.004, 10.005, 3.098], [0.0, 2.001, 3.098], [0.0, 6.003, 3.098], [4.002, 10.005, 3.098], [4.002, 2.001, 3.098], [4.002, 6.003, 3.098], [0.0, 0.0, 4.406], [0.0, 4.002, 4.406], [0.0, 8.004, 4.406], [4.002, 12.006, 4.406], [4.002, 4.002, 4.406], [4.002, 8.004, 4.406], [6.002, -0.023, 5.69], [6.001, 4.0, 5.717], [5.999, 8.012, 5.724], [2.002, 11.986, 5.695], [2.006, 3.999, 5.719], [2.005, 8.014, 5.723], [5.998, 1.969, 7.231], [2.012, 1.971, 7.24], [5.996, 6.007, 7.268], [2.011, 6.009, 7.265], [5.993, 10.019, 7.285], [1.989, 10.018, 7.287], [-0.002, 1.936, 8.75], [4.01, 1.928, 8.789], [0.003, 6.007, 8.808], [7.99, 10.03, 8.848], [3.991, 10.065, 8.849], [4.003, 6.001, 8.841], [0.015, 3.94, 10.007], [4.026, 3.918, 10.06], [4.001, 8.056, 10.1], [7.997, 8.014, 10.119], [7.993, 0.023, 10.187], [3.996, 0.026, 10.26], [1.996, 3.785, 11.314], [6.05, 3.865, 11.325], [2.011, 8.085, 11.422], [5.985, 8.079, 11.442], [1.95, 0.052, 11.558], [6.03, 0.033, 11.56], [1.994, 5.886, 12.607], [5.914, 5.93, 12.709], [1.885, 10.034, 13.122], [6.138, 10.02, 13.144], [1.481, 2.018, 13.195], [6.319, 2.057, 13.191], [4.092, 4.63, 14.43], [0.009, 6.249, 14.47], [4.009, 10.34, 14.44], [0.021, 9.863, 14.851], [2.091, 5.59, 15.087], [6.066, 5.383, 15.187], [0.9, 7.902, 15.51], [5.165, 2.853, 15.468], [1.304, 2.859, 15.634], [3.256, 1.681, 15.7], [3.054, 7.45, 15.882], [7.228, 3.545, 15.837], [4.533, 8.992, 16.031], [5.875, 0.734, 16.276], [3.908, 11.539, 16.276], [5.411, 7.018, 16.478], [7.888, 11.486, 16.45], [3.954, 5.37, 16.573], [0.024, 5.476, 16.632], [1.975, 4.552, 17.077], [1.888, 10.783, 16.986], [0.387, 1.529, 17.131], [0.217, 7.627, 17.546], [2.245, 8.576, 17.648], [2.425, 2.45, 17.771], [6.226, 8.467, 17.906], [6.424, 2.476, 17.736], [4.613, 10.065, 17.934], [4.578, 3.737, 17.871], [6.903, 10.602, 18.286], [6.91, 4.641, 18.419], [5.266, 0.161, 18.397], [5.114, 6.056, 18.593], [1.286, 0.17, 18.653], [1.084, 5.973, 18.775], [3.318, 0.912, 19.078], [3.125, 6.954, 18.973], [1.673, 10.043, 19.27], [1.662, 3.842, 19.428], [3.634, 9.134, 19.731], [3.676, 3.058, 19.848], [7.73, 9.137, 19.783], [7.657, 3.153, 19.918], [5.944, 7.618, 19.984], [5.997, 1.626, 19.907], [0.228, 1.008, 20.425], [0.151, 6.974, 20.489], [6.598, 11.458, 20.417], [6.58, 5.417, 20.527], [2.663, 11.472, 20.702], [2.636, 5.434, 20.63], [4.674, 10.599, 21.091], [4.635, 4.61, 21.104], [2.874, 7.638, 21.324], [3.02, 1.607, 21.474], [4.86, 8.397, 21.789], [5.045, 2.459, 21.861], [0.869, 8.39, 21.956], [1.017, 2.444, 21.909], [7.462, 10.093, 21.876], [7.383, 3.969, 22.032], [1.661, 10.566, 22.485], [1.668, 4.64, 22.54], [7.948, 0.152, 22.525], [7.906, 6.079, 22.581], [4.039, 0.076, 22.723], [3.882, 6.096, 22.67]]}, "structure_relaxed_in_r2scan": {"lattice_angstrom": [[8.004, 0.0, 0.0], [0.0, 12.006, 0.0], [1.656, -1.656, 37.699]], "species": ["P", "P", "P", "P", "Ni", "Ni", "Ni", "Ni", "P", "P", "Ni", "Ni", "Ni", "P", "P", "Ni", "P", "P", "P", "P", "Ni", "P", "Ni", "Ni", "Ni", "P", "P", "In", "In", "In", "In", "In", "In", "P", "P", "P", "P", "P", "P", "Ga", "Ga", "Ga", "Ga", "Ga", "Ga", "P", "P", "P", "P", "P", "P", "In", "In", "In", "In", "In", "In", "P", "P", "P", "P", "P", "P", "Ga", "Ga", "Ga", "Ga", "Ga", "Ga", "P", "P", "P", "P", "P", "P", "In", "In", "In", "In", "In", "In", "P", "P", "P", "P", "P", "P", "Ga", "Ga", "Ga", "Ga", "Ga", "Ga", "P", "P", "P", "P", "P", "P", "In", "In", "In", "In", "In", "In", "P", "P", "P", "P", "P", "P", "Ga", "Ga", "Ga", "Ga", "Ga", "Ga", "P", "P", "P", "P", "P", "P", "In", "In", "In", "In", "In", "In", "P", "P", "P", "P", "Ni", "Ni", "Ni", "Ni", "Ni", "P", "P", "P", "Ni", "P", "Ni", "P", "Ni", "Ni", "Ni", "P", "P", "P", "P", "Ni", "Ni", "Ni", "Ni", "P", "P", "P", "P", "Ni", "Ni", "Ni", "Ni", "P", "P", "P", "P", "Ni", "Ni", "Ni", "Ni", "P", "P", "P", "P", "Ni", "Ni", "Ni", "Ni", "P", "P", "P", "P", "Ni", "Ni", "Ni", "Ni", "P", "P", "P", "P", "Ni", "Ni", "Ni", "Ni"], "cartesian_positions_angstrom": [[4.219, 8.51, -14.677], [4.37, 2.674, -14.497], [2.952, 11.572, -14.283], [2.717, 5.612, -14.215], [1.088, 10.317, -14.281], [0.894, 4.496, -14.023], [4.929, 10.547, -14.277], [4.709, 4.878, -13.809], [7.099, 9.273, -13.647], [7.108, 3.164, -13.65], [7.723, 1.089, -13.208], [3.595, 7.224, -12.986], [7.552, 7.164, -12.998], [1.42, 2.391, -12.958], [1.445, 8.366, -12.925], [3.583, 1.304, -12.901], [5.572, 6.398, -12.316], [4.168, 9.38, -12.379], [4.142, 3.427, -12.199], [0.146, 11.175, -12.32], [6.08, 10.464, -12.128], [0.145, 5.231, -12.025], [2.163, 10.336, -12.083], [6.179, 4.159, -11.898], [2.091, 4.199, -11.848], [5.063, 0.286, -11.463], [2.941, 0.102, -11.081], [2.056, 6.223, -10.081], [5.97, 2.304, -10.038], [2.038, 2.351, -9.935], [1.997, 9.114, -9.846], [5.926, 5.673, -9.777], [5.986, 9.971, -9.711], [7.982, 2.023, -8.457], [0.028, 6.01, -8.394], [3.924, 5.98, -8.291], [0.071, 9.946, -8.327], [4.032, 2.124, -8.334], [3.919, 9.965, -8.307], [0.014, 0.016, -7.089], [-0.011, 4.01, -7.076], [-0.032, 7.958, -7.006], [3.987, 12.058, -7.086], [3.994, 4.023, -6.954], [4.018, 7.987, -6.989], [6.003, 0.006, -5.763], [6.022, 4.004, -5.704], [6.0, 7.995, -5.688], [2.001, 12.018, -5.746], [1.966, 4.0, -5.708], [1.99, 7.994, -5.71], [6.003, 10.005, -4.164], [6.003, 2.001, -4.164], [6.003, 6.003, -4.164], [2.001, 10.005, -4.164], [2.001, 2.001, -4.164], [2.001, 6.003, -4.164], [8.004, 10.005, -2.616], [0.0, 2.001, -2.616], [0.0, 6.003, -2.616], [4.002, 10.005, -2.616], [4.002, 2.001, -2.616], [4.002, 6.003, -2.616], [0.0, 0.0, -1.308], [0.0, 4.002, -1.308], [0.0, 8.004, -1.308], [4.002, 12.006, -1.308], [4.002, 4.002, -1.308], [4.002, 8.004, -1.308], [6.003, 0.0, 0.0], [6.003, 4.002, 0.0], [6.003, 8.004, 0.0], [2.001, 12.006, 0.0], [2.001, 4.002, 0.0], [2.001, 8.004, 0.0], [6.003, 10.005, 1.549], [6.003, 2.001, 1.549], [6.003, 6.003, 1.549], [2.001, 10.005, 1.549], [2.001, 2.001, 1.549], [2.001, 6.003, 1.549], [8.004, 10.005, 3.098], [0.0, 2.001, 3.098], [0.0, 6.003, 3.098], [4.002, 10.005, 3.098], [4.002, 2.001, 3.098], [4.002, 6.003, 3.098], [0.0, 0.0, 4.406], [0.0, 4.002, 4.406], [0.0, 8.004, 4.406], [4.002, 12.006, 4.406], [4.002, 4.002, 4.406], [4.002, 8.004, 4.406], [6.002, -0.017, 5.697], [6.0, 4.001, 5.723], [6.0, 8.013, 5.728], [2.002, 11.992, 5.701], [2.005, 4.0, 5.723], [2.004, 8.014, 5.726], [6.001, 1.972, 7.242], [2.018, 1.974, 7.249], [5.999, 6.007, 7.276], [2.015, 6.009, 7.271], [5.993, 10.02, 7.287], [1.992, 10.019, 7.289], [0.005, 1.944, 8.76], [4.014, 1.933, 8.804], [0.008, 6.008, 8.819], [7.992, 10.033, 8.847], [3.993, 10.066, 8.851], [4.005, 6.0, 8.851], [0.018, 3.942, 10.03], [4.03, 3.92, 10.087], [3.999, 8.055, 10.104], [8.001, 8.017, 10.124], [7.994, 0.026, 10.192], [4.0, 0.026, 10.271], [2.001, 3.784, 11.346], [6.055, 3.851, 11.353], [2.011, 8.095, 11.441], [5.986, 8.085, 11.449], [1.954, 0.049, 11.567], [6.032, 0.058, 11.561], [1.998, 5.895, 12.614], [5.917, 5.936, 12.706], [1.894, 10.04, 13.136], [6.164, 10.039, 13.113], [1.5, 1.995, 13.224], [6.472, 2.045, 13.229], [4.101, 4.64, 14.415], [0.028, 6.265, 14.471], [4.045, 10.332, 14.447], [0.022, 9.86, 14.87], [2.107, 5.624, 15.096], [6.073, 5.39, 15.169], [0.889, 7.907, 15.566], [5.152, 2.883, 15.514], [1.313, 2.924, 15.662], [3.241, 1.702, 15.641], [3.07, 7.471, 15.866], [7.229, 3.562, 15.806], [4.569, 8.979, 16.028], [5.848, 0.762, 16.22], [3.904, 11.551, 16.271], [5.443, 7.005, 16.491], [7.866, 11.493, 16.497], [3.962, 5.376, 16.575], [0.028, 5.483, 16.64], [1.988, 4.565, 17.084], [1.872, 10.786, 16.986], [0.399, 1.55, 17.11], [0.251, 7.647, 17.618], [2.27, 8.614, 17.643], [2.424, 2.445, 17.77], [6.236, 8.441, 17.915], [6.458, 2.484, 17.707], [4.628, 10.054, 17.936], [4.608, 3.761, 17.876], [6.874, 10.577, 18.3], [6.914, 4.635, 18.432], [5.274, 0.176, 18.347], [5.129, 6.044, 18.586], [1.302, 0.167, 18.624], [1.108, 5.959, 18.777], [3.322, 0.899, 19.062], [3.131, 6.946, 18.978], [1.65, 10.052, 19.28], [1.693, 3.834, 19.433], [3.608, 9.125, 19.728], [3.711, 3.041, 19.812], [7.73, 9.105, 19.779], [7.688, 3.119, 19.888], [5.949, 7.596, 19.985], [6.012, 1.635, 19.861], [0.235, 0.973, 20.422], [0.164, 6.944, 20.502], [6.551, 11.471, 20.412], [6.563, 5.417, 20.542], [2.623, 11.504, 20.712], [2.606, 5.448, 20.652], [4.634, 10.598, 21.082], [4.609, 4.63, 21.078], [2.847, 7.63, 21.304], [3.037, 1.636, 21.467], [4.838, 8.382, 21.761], [5.066, 2.497, 21.826], [0.842, 8.395, 21.952], [1.027, 2.464, 21.875], [7.443, 10.091, 21.848], [7.369, 3.937, 22.003], [1.648, 10.558, 22.499], [1.653, 4.639, 22.567], [7.919, 0.139, 22.501], [7.861, 6.046, 22.604], [4.013, 0.076, 22.725], [3.821, 6.076, 22.702]]}}, {"contact_face": "(110)", "contact_strains_percent": [0.9, -5.6], "area_angstrom2": 96.1, "formula": "Ga24In30Ni60P109", "electron_barrier_eV": 0.89, "hole_barrier_eV": 0.85, "interface_energy_J_per_m2": 1.23, "k_mesh": [6, 2, 1], "largest_force_eV_per_angstrom": 0.077, "relaxation_settled": true, "thickest_mixed_layer_angstrom": 0.0, "contact_atoms": 117, "contact_atoms_over_3.6_angstrom_from_the_semiconductors": 80, "structure_from_the_learned_potential": {"lattice_angstrom": [[4.002, 4.002, 0.0], [-12.006, 12.006, 0.0], [4.816, -4.752, 40.912]], "species": ["Ni", "Ni", "Ni", "Ni", "P", "P", "P", "Ni", "P", "Ni", "Ni", "Ni", "P", "P", "P", "Ni", "P", "P", "Ni", "P", "Ni", "Ni", "Ni", "Ni", "Ni", "P", "P", "Ni", "P", "P", "P", "P", "In", "In", "In", "In", "In", "In", "P", "P", "P", "P", "P", "P", "Ga", "Ga", "Ga", "Ga", "Ga", "Ga", "P", "P", "P", "P", "P", "P", "In", "In", "In", "In", "In", "In", "P", "P", "P", "P", "P", "P", "Ga", "Ga", "Ga", "Ga", "Ga", "Ga", "P", "P", "P", "P", "P", "P", "In", "In", "In", "In", "In", "In", "P", "P", "P", "P", "P", "P", "Ga", "Ga", "Ga", "Ga", "Ga", "Ga", "P", "P", "P", "P", "P", "P", "In", "In", "In", "In", "In", "In", "P", "P", "P", "P", "P", "P", "Ga", "Ga", "Ga", "Ga", "Ga", "Ga", "P", "P", "P", "P", "P", "P", "In", "In", "In", "In", "In", "In", "P", "P", "P", "P", "Ni", "Ni", "Ni", "Ni", "Ni", "Ni", "P", "P", "Ni", "P", "Ni", "P", "P", "Ni", "Ni", "Ni", "P", "Ni", "P", "P", "Ni", "Ni", "Ni", "Ni", "P", "P", "P", "P", "P", "Ni", "Ni", "Ni", "Ni", "P", "P", "P", "P", "Ni", "Ni", "Ni", "Ni", "P", "P", "P", "P", "Ni", "Ni", "Ni", "Ni", "P", "P", "P", "P", "Ni", "Ni", "Ni", "Ni", "P", "P", "P", "P", "Ni", "Ni", "Ni", "Ni", "P", "P", "P", "P", "Ni", "Ni", "Ni", "Ni", "P", "P", "P", "P", "Ni", "Ni", "Ni", "Ni", "P", "P", "P", "P"], "cartesian_positions_angstrom": [[2.067, 3.944, -15.188], [-3.948, 9.971, -14.935], [-6.741, 12.968, -15.021], [-1.003, 6.994, -14.959], [-0.681, 4.784, -14.812], [-6.395, 10.734, -14.796], [-8.678, 12.023, -14.364], [-2.579, 3.705, -14.376], [-2.864, 5.937, -14.219], [-8.262, 9.658, -14.253], [0.3, 0.731, -14.263], [-5.582, 6.71, -14.116], [2.262, 5.719, -13.912], [1.595, 2.464, -13.574], [-7.6, 7.642, -13.396], [-8.206, 14.102, -13.398], [-4.264, 8.432, -13.225], [-6.049, 13.578, -12.986], [0.638, 4.51, -12.911], [-0.076, 6.905, -12.869], [-5.338, 10.334, -12.749], [-2.29, 7.473, -12.705], [-0.235, 2.175, -12.396], [-8.669, 11.184, -12.323], [-3.166, 4.859, -12.276], [-5.332, 5.444, -12.183], [-7.968, 15.899, -12.124], [-5.928, 7.725, -11.98], [-6.582, 11.88, -11.646], [-1.278, 3.963, -11.6], [2.046, 4.142, -11.192], [-10.148, 11.89, -10.941], [-2.08, 6.238, -10.254], [-5.93, 9.518, -10.143], [-6.003, 6.34, -9.805], [-1.926, 2.25, -9.747], [-6.037, 13.625, -9.723], [1.96, 2.067, -9.68], [-0.113, 6.122, -8.47], [-7.892, 9.9, -8.417], [-4.055, 9.969, -8.402], [-3.925, 6.056, -8.395], [-8.02, 13.955, -8.198], [-0.012, 2.045, -8.146], [-7.985, 7.959, -7.044], [-8.001, 11.905, -7.023], [-4.021, 4.057, -7.078], [-3.962, 8.004, -7.038], [0.004, -0.013, -6.936], [-0.037, 4.127, -7.027], [-5.987, 11.988, -5.728], [-9.982, 11.981, -5.69], [-1.982, 8.02, -5.719], [-5.981, 7.99, -5.73], [1.967, 4.022, -5.704], [-2.033, 4.024, -5.727], [-6.003, 10.005, -4.164], [-10.005, 10.005, -4.164], [-2.001, 6.003, -4.164], [-6.003, 6.003, -4.164], [-10.005, 14.007, -4.164], [-2.001, 2.001, -4.164], [-4.002, 10.005, -2.616], [-8.004, 10.005, -2.616], [0.0, 6.003, -2.616], [-4.002, 6.003, -2.616], [-8.004, 14.007, -2.616], [0.0, 2.001, -2.616], [-8.004, 8.004, -1.308], [-8.004, 12.006, -1.308], [-4.002, 4.002, -1.308], [-4.002, 8.004, -1.308], [0.0, 0.0, -1.308], [0.0, 4.002, -1.308], [-6.003, 12.006, 0.0], [-10.005, 12.006, 0.0], [-2.001, 8.004, 0.0], [-6.003, 8.004, 0.0], [2.001, 4.002, 0.0], [-2.001, 4.002, 0.0], [-6.003, 10.005, 1.549], [-10.005, 10.005, 1.549], [-2.001, 6.003, 1.549], [-6.003, 6.003, 1.549], [-10.005, 14.007, 1.549], [-2.001, 2.001, 1.549], [-4.002, 10.005, 3.098], [-8.004, 10.005, 3.098], [0.0, 6.003, 3.098], [-4.002, 6.003, 3.098], [-8.004, 14.007, 3.098], [0.0, 2.001, 3.098], [-8.004, 8.004, 4.406], [-8.004, 12.006, 4.406], [-4.002, 4.002, 4.406], [-4.002, 8.004, 4.406], [0.0, 0.0, 4.406], [0.0, 4.002, 4.406], [-6.005, 11.989, 5.722], [-10.006, 11.994, 5.713], [-2.001, 8.016, 5.713], [-6.013, 8.002, 5.716], [2.002, 3.994, 5.707], [-1.988, 3.998, 5.706], [-1.956, 1.996, 7.25], [1.986, 1.995, 7.252], [-1.972, 6.007, 7.243], [-6.025, 13.993, 7.259], [-2.014, 10.014, 7.277], [-6.046, 9.988, 7.28], [0.045, 6.036, 8.774], [-3.976, 6.005, 8.786], [-8.029, 13.996, 8.814], [-4.037, 9.97, 8.825], [0.023, 1.95, 8.842], [-8.057, 10.019, 8.851], [0.032, 4.032, 10.036], [-4.082, 11.979, 10.098], [-3.958, 4.025, 10.103], [-3.946, 7.963, 10.139], [-8.109, 12.039, 10.156], [-7.995, 15.941, 10.178], [-6.043, 7.861, 11.309], [-1.925, 4.093, 11.346], [-6.133, 12.072, 11.449], [1.978, 3.897, 11.426], [-1.902, 7.95, 11.485], [-10.032, 12.006, 11.613], [-1.503, 2.001, 12.669], [-6.229, 9.896, 12.72], [-5.923, 5.969, 13.066], [-1.676, 5.97, 13.131], [-6.034, 13.976, 13.196], [1.605, 2.04, 13.195], [-3.952, 7.107, 14.454], [-4.481, 10.505, 14.439], [-7.768, 8.687, 14.621], [-2.582, 2.929, 14.888], [-0.316, 2.185, 14.904], [-3.088, 5.076, 15.082], [-3.102, 9.037, 15.277], [-5.593, 8.474, 15.282], [-9.471, 9.592, 15.703], [-0.466, 5.933, 15.608], [-1.053, 8.346, 15.848], [-7.536, 14.361, 15.535], [2.296, 2.635, 15.678], [0.558, 3.965, 15.757], [-6.057, 11.032, 15.981], [-0.346, 0.454, 16.201], [-6.369, 6.77, 16.466], [-1.392, 3.618, 16.641], [-4.203, 6.556, 16.61], [-7.354, 9.0, 16.882], [-8.124, 11.188, 16.748], [-10.251, 11.864, 16.785], [-2.258, 5.592, 17.082], [1.033, 6.236, 17.323], [-0.929, 7.184, 17.806], [-7.2, 13.154, 17.545], [-4.037, 10.28, 17.825], [1.865, 4.164, 17.673], [-3.756, 8.081, 18.072], [-9.818, 13.865, 17.836], [-5.236, 12.12, 17.675], [-5.856, 9.132, 18.47], [-0.027, 3.139, 18.376], [-5.632, 6.903, 18.633], [0.207, 0.914, 18.408], [-8.864, 10.083, 18.578], [-2.682, 4.027, 18.714], [-4.7, 4.951, 19.096], [-10.832, 10.995, 18.96], [-7.566, 11.734, 19.304], [-1.472, 5.752, 19.472], [-2.43, 7.737, 19.841], [-8.506, 13.715, 19.695], [-5.54, 10.895, 19.8], [0.463, 4.731, 19.863], [-3.304, 10.547, 20.037], [2.671, 4.468, 19.91], [-8.465, 8.77, 20.451], [-2.435, 2.605, 20.449], [-6.234, 8.451, 20.562], [-0.221, 2.34, 20.516], [-9.345, 11.439, 20.65], [-3.267, 5.476, 20.734], [-4.252, 7.487, 21.1], [-10.27, 13.438, 21.044], [-7.084, 14.234, 21.366], [-0.96, 8.202, 21.47], [-2.977, 9.176, 21.82], [2.932, 3.176, 21.774], [-6.102, 12.292, 21.884], [-0.02, 6.202, 21.936], [-5.818, 10.082, 21.991], [0.22, 3.959, 22.005], [-7.975, 11.186, 22.455], [-1.898, 5.136, 22.5], [-7.691, 8.958, 22.579], [-1.659, 2.897, 22.583], [-10.812, 12.007, 22.688], [-4.72, 6.011, 22.733], [-6.735, 6.974, 23.067], [-0.775, 0.935, 23.158], [-9.543, 13.708, 23.424], [-3.472, 7.716, 23.478], [-4.466, 9.715, 23.78], [1.501, 3.695, 23.858], [-7.577, 12.783, 23.953], [-1.46, 6.803, 23.917], [-5.354, 12.558, 23.986], [0.757, 6.519, 24.097], [-10.528, 10.681, 24.472], [-4.311, 4.684, 24.512], [-8.267, 10.41, 24.593], [-2.117, 4.385, 24.616], [0.713, 1.412, 24.802], [-5.28, 7.432, 24.764], [-6.295, 9.434, 25.035], [-0.222, 3.41, 25.23], [2.906, 4.23, 25.511], [-3.025, 10.179, 25.403]]}, "structure_relaxed_in_r2scan": {"lattice_angstrom": [[4.002, 4.002, 0.0], [-12.006, 12.006, 0.0], [4.852, -4.804, 40.877]], "species": ["Ni", "Ni", "Ni", "Ni", "P", "P", "P", "Ni", "P", "Ni", "Ni", "Ni", "P", "P", "P", "Ni", "P", "P", "Ni", "P", "Ni", "Ni", "Ni", "Ni", "Ni", "P", "P", "Ni", "P", "P", "P", "P", "In", "In", "In", "In", "In", "In", "P", "P", "P", "P", "P", "P", "Ga", "Ga", "Ga", "Ga", "Ga", "Ga", "P", "P", "P", "P", "P", "P", "In", "In", "In", "In", "In", "In", "P", "P", "P", "P", "P", "P", "Ga", "Ga", "Ga", "Ga", "Ga", "Ga", "P", "P", "P", "P", "P", "P", "In", "In", "In", "In", "In", "In", "P", "P", "P", "P", "P", "P", "Ga", "Ga", "Ga", "Ga", "Ga", "Ga", "P", "P", "P", "P", "P", "P", "In", "In", "In", "In", "In", "In", "P", "P", "P", "P", "P", "P", "Ga", "Ga", "Ga", "Ga", "Ga", "Ga", "P", "P", "P", "P", "P", "P", "In", "In", "In", "In", "In", "In", "P", "P", "P", "P", "Ni", "Ni", "Ni", "Ni", "Ni", "Ni", "P", "P", "Ni", "P", "Ni", "P", "P", "Ni", "Ni", "Ni", "P", "Ni", "P", "P", "Ni", "Ni", "Ni", "Ni", "P", "P", "P", "P", "P", "Ni", "Ni", "Ni", "Ni", "P", "P", "P", "P", "Ni", "Ni", "Ni", "Ni", "P", "P", "P", "P", "Ni", "Ni", "Ni", "Ni", "P", "P", "P", "P", "Ni", "Ni", "Ni", "Ni", "P", "P", "P", "P", "Ni", "Ni", "Ni", "Ni", "P", "P", "P", "P", "Ni", "Ni", "Ni", "Ni", "P", "P", "P", "P", "Ni", "Ni", "Ni", "Ni", "P", "P", "P", "P"], "cartesian_positions_angstrom": [[2.113, 3.926, -15.154], [-3.957, 9.977, -14.924], [-6.737, 12.951, -15.033], [-0.93, 7.022, -14.848], [-0.641, 4.816, -14.811], [-6.367, 10.726, -14.829], [-8.65, 12.005, -14.36], [-2.49, 3.691, -14.289], [-2.813, 5.944, -14.231], [-8.232, 9.647, -14.248], [0.374, 0.702, -14.237], [-5.596, 6.737, -14.111], [2.326, 5.693, -13.883], [1.634, 2.446, -13.53], [-7.61, 7.634, -13.368], [-8.167, 14.102, -13.433], [-4.271, 8.426, -13.22], [-6.008, 13.588, -12.996], [0.696, 4.511, -12.911], [-0.061, 6.937, -12.755], [-5.341, 10.353, -12.76], [-2.286, 7.474, -12.678], [-0.184, 2.111, -12.359], [-8.659, 11.201, -12.327], [-3.127, 4.882, -12.255], [-5.294, 5.45, -12.176], [-7.935, 15.83, -12.089], [-5.92, 7.719, -11.978], [-6.588, 11.9, -11.644], [-1.244, 3.932, -11.721], [2.086, 4.111, -11.15], [-10.134, 11.815, -10.887], [-2.1, 6.308, -10.273], [-5.961, 9.526, -10.147], [-6.009, 6.358, -9.808], [-1.934, 2.265, -9.8], [-6.072, 13.564, -9.679], [1.957, 2.017, -9.681], [-0.118, 6.124, -8.51], [-7.915, 9.896, -8.404], [-4.067, 9.968, -8.412], [-3.932, 6.062, -8.398], [-8.045, 13.944, -8.169], [-0.032, 2.053, -8.167], [-7.992, 7.948, -7.043], [-8.025, 11.887, -7.004], [-4.026, 4.056, -7.097], [-3.972, 8.006, -7.04], [-0.021, -0.005, -6.94], [-0.047, 4.133, -7.04], [-5.998, 11.988, -5.724], [-10.01, 11.985, -5.688], [-1.985, 8.021, -5.725], [-5.989, 7.99, -5.725], [1.95, 4.024, -5.707], [-2.042, 4.024, -5.737], [-6.003, 10.005, -4.164], [-10.005, 10.005, -4.164], [-2.001, 6.003, -4.164], [-6.003, 6.003, -4.164], [-10.005, 14.007, -4.164], [-2.001, 2.001, -4.164], [-4.002, 10.005, -2.616], [-8.004, 10.005, -2.616], [0.0, 6.003, -2.616], [-4.002, 6.003, -2.616], [-8.004, 14.007, -2.616], [0.0, 2.001, -2.616], [-8.004, 8.004, -1.308], [-8.004, 12.006, -1.308], [-4.002, 4.002, -1.308], [-4.002, 8.004, -1.308], [0.0, 0.0, -1.308], [0.0, 4.002, -1.308], [-6.003, 12.006, 0.0], [-10.005, 12.006, 0.0], [-2.001, 8.004, 0.0], [-6.003, 8.004, 0.0], [2.001, 4.002, 0.0], [-2.001, 4.002, 0.0], [-6.003, 10.005, 1.549], [-10.005, 10.005, 1.549], [-2.001, 6.003, 1.549], [-6.003, 6.003, 1.549], [-10.005, 14.007, 1.549], [-2.001, 2.001, 1.549], [-4.002, 10.005, 3.098], [-8.004, 10.005, 3.098], [0.0, 6.003, 3.098], [-4.002, 6.003, 3.098], [-8.004, 14.007, 3.098], [0.0, 2.001, 3.098], [-8.004, 8.004, 4.406], [-8.004, 12.006, 4.406], [-4.002, 4.002, 4.406], [-4.002, 8.004, 4.406], [0.0, 0.0, 4.406], [0.0, 4.002, 4.406], [-6.007, 11.994, 5.724], [-10.009, 12.006, 5.717], [-2.002, 8.017, 5.716], [-6.014, 8.002, 5.714], [2.0, 4.001, 5.714], [-1.989, 4.001, 5.711], [-1.964, 2.001, 7.267], [1.98, 2.004, 7.271], [-1.977, 6.007, 7.255], [-6.038, 14.001, 7.263], [-2.014, 10.016, 7.28], [-6.052, 9.987, 7.281], [0.033, 6.053, 8.795], [-3.984, 6.008, 8.797], [-8.032, 14.003, 8.832], [-4.041, 9.965, 8.818], [0.013, 1.964, 8.86], [-8.065, 10.022, 8.845], [0.025, 4.045, 10.063], [-4.088, 11.978, 10.082], [-3.976, 4.042, 10.139], [-3.954, 7.966, 10.147], [-8.112, 12.032, 10.164], [-8.006, 15.951, 10.207], [-6.061, 7.848, 11.292], [-1.94, 4.124, 11.37], [-6.133, 12.055, 11.456], [1.966, 3.916, 11.454], [-1.933, 7.981, 11.528], [-10.02, 12.008, 11.63], [-1.475, 2.027, 12.668], [-6.24, 9.872, 12.704], [-6.058, 5.997, 13.118], [-1.71, 6.001, 13.175], [-6.083, 13.964, 13.19], [1.543, 2.039, 13.19], [-4.007, 7.112, 14.48], [-4.454, 10.435, 14.398], [-7.889, 8.643, 14.573], [-2.611, 2.945, 14.87], [-0.328, 2.183, 14.912], [-3.161, 5.087, 15.095], [-3.204, 9.012, 15.568], [-5.745, 8.422, 15.139], [-9.522, 9.536, 15.715], [-0.531, 5.951, 15.605], [-1.099, 8.252, 15.756], [-7.537, 14.393, 15.495], [2.313, 2.732, 15.667], [0.518, 3.979, 15.679], [-6.022, 10.905, 16.025], [-0.311, 0.472, 16.212], [-6.367, 6.838, 16.544], [-1.409, 3.632, 16.626], [-4.237, 6.555, 16.656], [-7.36, 8.941, 16.92], [-8.121, 11.124, 16.704], [-10.242, 11.798, 16.859], [-2.283, 5.573, 17.082], [1.029, 6.23, 17.271], [-0.932, 7.174, 17.782], [-7.311, 13.187, 17.536], [-4.055, 10.418, 17.874], [1.851, 4.173, 17.672], [-3.716, 8.203, 17.947], [-9.746, 13.868, 17.781], [-5.327, 12.196, 17.642], [-5.846, 9.194, 18.468], [-0.064, 3.16, 18.377], [-5.549, 6.956, 18.679], [0.256, 0.955, 18.398], [-8.816, 10.1, 18.614], [-2.632, 4.007, 18.714], [-4.657, 4.965, 19.019], [-10.791, 11.02, 18.981], [-7.556, 11.779, 19.322], [-1.444, 5.774, 19.472], [-2.422, 7.791, 19.752], [-8.494, 13.779, 19.712], [-5.545, 10.923, 19.848], [0.492, 4.719, 19.856], [-3.304, 10.583, 20.032], [2.697, 4.43, 19.865], [-8.451, 8.778, 20.477], [-2.406, 2.574, 20.422], [-6.219, 8.471, 20.556], [-0.197, 2.315, 20.505], [-9.322, 11.455, 20.676], [-3.26, 5.477, 20.682], [-4.235, 7.48, 21.042], [-10.258, 13.433, 21.058], [-7.053, 14.23, 21.391], [-0.966, 8.204, 21.424], [-2.97, 9.172, 21.769], [2.952, 3.176, 21.767], [-6.084, 12.287, 21.912], [-0.04, 6.194, 21.861], [-5.793, 10.082, 22.004], [0.231, 3.946, 21.983], [-7.946, 11.177, 22.474], [-1.896, 5.115, 22.461], [-7.645, 8.943, 22.586], [-1.647, 2.876, 22.534], [-10.777, 11.996, 22.702], [-4.68, 6.006, 22.674], [-6.695, 6.948, 23.045], [-0.745, 0.926, 23.154], [-9.526, 13.711, 23.412], [-3.424, 7.708, 23.429], [-4.43, 9.68, 23.749], [1.524, 3.694, 23.829], [-7.544, 12.803, 23.958], [-1.438, 6.782, 23.858], [-5.314, 12.535, 24.007], [0.769, 6.476, 24.036], [-10.464, 10.671, 24.515], [-4.28, 4.658, 24.468], [-8.212, 10.394, 24.586], [-2.101, 4.335, 24.557], [0.738, 1.381, 24.792], [-5.208, 7.371, 24.735], [-6.236, 9.376, 25.042], [-0.202, 3.378, 25.184], [2.942, 4.183, 25.494], [-2.971, 10.132, 25.35]]}}], "notes_on_the_results": {"notes": ["the search could add or remove atoms at the chemical potentials given, as if from a reservoir, and the interface energy includes what that gained; had the two crystals been their only source, with pure elements left over or the alloy's proportions shifted, the same cells would give 1.30 J/m², or less if those elements reacted in turn", "along (001) this ordered alloy is a stack of pure planes, and the search tried only three of each face's four endings, so which parent compound's layer meets the contact, and a surplus of up to a plane, may come from that limit or from only a slight preference"]}, "run_times": ["structure search with the learned potential PET-MAD, 3 runs (196 to 223 atoms): 1,263 to 1,474 s each on 16 vCPUs (AMD EPYC).", "r²SCAN relaxation in our DFT code, 3 runs (196 to 223 atoms): 213 to 928 s each on 16 vCPUs (AMD EPYC, Intel Xeon).", "r²SCAN single point in our DFT code (198 atoms): 960 s on 16 vCPUs (AMD EPYC).", "r²SCAN single point in our DFT code (196 atoms): 192 s on 16 vCPUs (AMD EPYC).", "r²SCAN single point in our DFT code (223 atoms): 239 s on 60 vCPUs (Intel Xeon)."]}